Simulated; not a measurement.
{"series": "Core levels after a step on hydroxylated monoclinic HfO₂(-111), with 2.3 terminal OH and 2.3 bridging OH per nm²: a precursor of Hf binds at O–H and loses OMe as MeOH", "what_changes": "the rest of the precursor", "about": "These values are gathered from the members' own records, and the series may have further members that aren't given here. A pair of members is compared in the methods that have both. The methods disagree on it if two put it in opposite orders, each by more than any stated margin, and it's otherwise too close to tell if one is within that margin. Signs are counted likewise. A percentage is null where the mean size is within the margin. Agreement between methods doesn't show that they're right.", "quantities": [{"quantity": "Hf 4f7/2 binding energy from the clean face's vacuum level, in eV", "methods_and_checks": ["Plane-wave PAW DFT in VASP 6.6.1, as the difference of total energies with and without a core hole, corrected on a surface for the hole's periodic images. Each functional takes the same structure, which r²SCAN+rVV10 in our DFT code relaxed, mostly from a learned potential's proposal. Each element's binding energies are tied to one measured line, so the functionals' agreement on their size shows little, and it's their changes between members that test them. The runs have a frozen core, and on our test molecules r²SCAN's 2p shifts of Al, Si, P and S were on average 6 to 7% larger than all-electron PySCF's, by up to 0.6 eV, and some metals' were off by as large a share or more. A small shift whose initial- and final-state parts nearly cancel can be off by a larger one. A member with unlike atoms of an element gives the sort that its note names. Unless the quantity names an element, that atom can be of another element from one member to the next, as the one that binds comes first. Outside metals each face has its own zero, its vacuum level, so a change of binding energy between faces includes that of their potentials, and spectra wouldn't show it as it stands. Members can differ in their site and coverage, and their own records have the known errors."], "members": [{"member": "Hf(MeCp)₂Me(OMe)", "note": "4f7/2 of Hf in C13H17Hf, bonded to 11 C, and to O of the surface; its sort is unchecked against measurements", "r²SCAN": 20.58, "HSE06": 20.45, "PBEsol": 20.32}, {"member": "Hf(OMe)₄ monomer", "note": "4f7/2 of Hf in C3H9HfO3, bonded to 3 O, and to 2 O of the surface; its sort is unchecked against measurements", "r²SCAN": 21.32, "HSE06": 21.32, "PBEsol": 20.98}], "agreement": {"margin": 0.1, "all methods": {"on_each_member's_sign": {"agree": 2, "disagree": 0}, "on_each_pair's_order": {"agree": 1, "disagree": 0}}, "HSE06 against r²SCAN": {"on_each_member's_sign": {"agree": 2, "disagree": 0}, "on_each_pair's_order": {"agree": 1, "disagree": 0}, "mean_difference": -0.065, "mean_absolute_difference_as_percent_of_the_mean_size": 0.3, "mean_absolute_difference_in_changes_between_members_as_percent_of_their_mean_size": 17.6}, "PBEsol against r²SCAN": {"on_each_member's_sign": {"agree": 2, "disagree": 0}, "on_each_pair's_order": {"agree": 1, "disagree": 0}, "mean_difference": -0.3, "mean_absolute_difference_as_percent_of_the_mean_size": 1.4, "mean_absolute_difference_in_changes_between_members_as_percent_of_their_mean_size": 10.8}}}, {"quantity": "C 1s binding energy from the clean face's vacuum level, in eV", "methods_and_checks": ["Plane-wave PAW DFT in VASP 6.6.1, as the difference of total energies with and without a core hole, corrected on a surface for the hole's periodic images. Each functional takes the same structure, which r²SCAN+rVV10 in our DFT code relaxed, mostly from a learned potential's proposal. Each element's binding energies are tied to one measured line, so the functionals' agreement on their size shows little, and it's their changes between members that test them. The runs have a frozen core, and on our test molecules r²SCAN's 2p shifts of Al, Si, P and S were on average 6 to 7% larger than all-electron PySCF's, by up to 0.6 eV, and some metals' were off by as large a share or more. A small shift whose initial- and final-state parts nearly cancel can be off by a larger one. A member with unlike atoms of an element gives the sort that its note names. Unless the quantity names an element, that atom can be of another element from one member to the next, as the one that binds comes first. Outside metals each face has its own zero, its vacuum level, so a change of binding energy between faces includes that of their potentials, and spectra wouldn't show it as it stands. Members can differ in their site and coverage, and their own records have the known errors."], "members": [{"member": "Hf(MeCp)₂Me(OMe)", "note": "1s of C in C13H17Hf, bonded to 3 H and Hf; its sort is unchecked against measurements", "r²SCAN": 288.07, "HSE06": 288.11, "PBEsol": 288.13}, {"member": "Hf(OMe)₄ monomer", "note": "1s of C in C3H9HfO3, bonded to 3 H and O; its sort is unchecked against measurements", "r²SCAN": 291.98, "HSE06": 292.02, "PBEsol": 291.91}], "agreement": {"margin": 0.1, "all methods": {"on_each_member's_sign": {"agree": 2, "disagree": 0}, "on_each_pair's_order": {"agree": 1, "disagree": 0}}, "HSE06 against r²SCAN": {"on_each_member's_sign": {"agree": 2, "disagree": 0}, "on_each_pair's_order": {"agree": 1, "disagree": 0}, "mean_difference": 0.04, "mean_absolute_difference_as_percent_of_the_mean_size": 0.0, "mean_absolute_difference_in_changes_between_members_as_percent_of_their_mean_size": 0.0}, "PBEsol against r²SCAN": {"on_each_member's_sign": {"agree": 2, "disagree": 0}, "on_each_pair's_order": {"agree": 1, "disagree": 0}, "mean_difference": -0.005, "mean_absolute_difference_as_percent_of_the_mean_size": 0.0, "mean_absolute_difference_in_changes_between_members_as_percent_of_their_mean_size": 3.3}}}, {"quantity": "shift from the substrate's own line, of a surface atom that the species has changed, in eV", "methods_and_checks": ["Plane-wave PAW DFT in VASP 6.6.1, as the difference of total energies with and without a core hole, corrected on a surface for the hole's periodic images. Each functional takes the same structure, which r²SCAN+rVV10 in our DFT code relaxed, mostly from a learned potential's proposal. Each element's binding energies are tied to one measured line, so the functionals' agreement on their size shows little, and it's their changes between members that test them. The runs have a frozen core, and on our test molecules r²SCAN's 2p shifts of Al, Si, P and S were on average 6 to 7% larger than all-electron PySCF's, by up to 0.6 eV, and some metals' were off by as large a share or more. A small shift whose initial- and final-state parts nearly cancel can be off by a larger one. A member with unlike atoms of an element gives the sort that its note names. Unless the quantity names an element, that atom can be of another element from one member to the next, as the one that binds comes first. Outside metals each face has its own zero, its vacuum level, so a change of binding energy between faces includes that of their potentials, and spectra wouldn't show it as it stands. Members can differ in their site and coverage, and their own records have the known errors."], "members": [{"member": "Hf(MeCp)₂Me(OMe)", "note": "1s of surface O bonded to Hf, and to Hf of the species; its sort is unchecked against measurements", "r²SCAN": -0.65, "HSE06": -0.73, "PBEsol": -0.63}, {"member": "Hf(OMe)₄ monomer", "note": "4f7/2 of surface Hf bonded to 6 O, and to O of the species; its sort is unchecked against measurements", "r²SCAN": 0.17, "HSE06": 0.18, "PBEsol": 0.15}], "agreement": {"margin": 0.1, "all methods": {"on_each_member's_sign": {"agree": 2, "disagree": 0}, "on_each_pair's_order": {"agree": 1, "disagree": 0}}, "HSE06 against r²SCAN": {"on_each_member's_sign": {"agree": 2, "disagree": 0}, "on_each_pair's_order": {"agree": 1, "disagree": 0}, "mean_difference": -0.035, "mean_absolute_difference_as_percent_of_the_mean_size": 11.0, "mean_absolute_difference_in_changes_between_members_as_percent_of_their_mean_size": 11.0}, "PBEsol against r²SCAN": {"on_each_member's_sign": {"agree": 2, "disagree": 0}, "on_each_pair's_order": {"agree": 1, "disagree": 0}, "mean_difference": 0.0, "mean_absolute_difference_as_percent_of_the_mean_size": 4.9, "mean_absolute_difference_in_changes_between_members_as_percent_of_their_mean_size": 4.9}}}]}